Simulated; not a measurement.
{"formula": "Li2SeCl6", "space_group": "R-3", "property": "band gap", "method": {"name": "HSE06, without phonons or spin–orbit coupling, but for the values that name the coupling", "program": "dft", "known_error": "In our tests on 150 semiconductors to which it gave 1 to 4 eV, HSE06 missed the measured gap by 0.3 eV on average, and was up to about 1 eV too narrow in ionic ones."}, "notes": ["HSE06's band edges were sought on its k-mesh, at points where the ground state's bands lie at or near their edges, and where its own levels pointed to a narrower gap. So a place that symmetry doesn't fix is usually taken from those bands, and is only rough.", "The change that spin–orbit coupling makes to the gap is from HSE06 made self-consistent with it.", "In our tests on 16 gaps under 4 eV, HSE06 with the coupling was 0.2 eV narrower than measured on average, and it can be 1 eV narrower in an ionic crystal.", "Coordinates of k are in the reciprocal axes of the conventional cell."], "structure": {"cell": {"a": 6.22, "c": 17.379}, "sites": [["Li", "6c", 0, 0, 0.3322], ["Se", "3a", 0, 0, 0], ["Cl", "18f", -0.0032, 0.3173, 0.9204]], "relaxed_in": "r²SCAN+rVV10", "starting_structure": "a calculated one, made by putting other elements into a structure from the Materials Project or the Crystallography Open Database and relaxing it with the learned potential PET-OMat"}, "values": {"band_gap_eV": 3.85, "gap_type": "indirect", "valence_top_at": "near k = (0, 0.25, 0.6)", "conduction_bottom_at": "zone-boundary point k = (0.5, 0, 0.5)", "least_direct_gap_eV": 3.92, "least_direct_gap_at": "near k = (0.29, −0.06, 0.31)", "band_gap_with_spin_orbit_eV": 3.72, "valence_top_with_spin_orbit_at": "near k = (0.25, −0.24, 0.69)", "conduction_bottom_with_spin_orbit_at": "Γ", "least_direct_gap_with_spin_orbit_eV": 3.82}, "ground_state": {"method": "r²SCAN+rVV10", "program": "dft", "energy_above_hull_meV_per_atom": 15, "band_gap_eV": 3.21, "magnetic_order": "none"}, "run_times": {"this_property": ["HSE06 single point with band energies (9 atoms, 3×3×3 k-mesh, bands at 5 k-points): 13 s on 16 vCPUs (Intel Xeon).", "r²SCAN+SOC single point with band energies (9 atoms, 50 k-points, with a search for the band edges over many further k-points): 6 s on 16 vCPUs (Intel Xeon).", "HSE06+SOC single point with band energies (9 atoms, 3×3×3 k-mesh, bands at 4 k-points): 1.8 min on 16 vCPUs (Intel Xeon).", "r²SCAN single point, 2 runs (9 atoms): 9 s (4×4×4 k-mesh) and 10 s (6×6×6 k-mesh) on 4 vCPUs (Intel Xeon).", "r²SCAN single point with band energies, 3 runs (9 atoms, 4×4×4 k-mesh): from 6 s (bands at 15 k-points) to 15 s (bands at 69 k-points) on 4 vCPUs (Intel Xeon), summing to 33 s.", "Together these used 37 vCPU-minutes."]}}